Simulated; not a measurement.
{"formula": "La3IrIn", "space_group": "P2_1/m", "property": "Bader charges", "method": {"name": "r²SCAN, with Bader's analysis of the density", "program": "our DFT code", "known_error": "In our tests on over 100 crystals, our DFT code's and VASP's mean charges of an element differed by 0.01 e in the median, and by about 0.3 e at most, in perchlorates, where our DFT code's match a calculation with all the electrons."}, "notes": ["A Bader charge is not an oxidation state: in a salt it's usually smaller, and in an alloy it also counts how the atoms share the space.", "Our own script averages the atoms' charges, and gives any maximum of the density on a bond between two like atoms of a non-metal or metalloid to those atoms.", "Electrons between the atoms, as in an electride, count as an atom's unless the density has a maximum there.", "The values leave out spin–orbit coupling."], "values": {"mean_charges_e": {"La": 1.15, "Ir": -1.93, "In": -1.52}, "mean_basin_volumes_Å3": {"La": 27.7, "Ir": 30.9, "In": 42.4}}, "structure": {"cell": {"a": 5.977, "b": 7.6, "c": 7.299, "beta": 109.55}, "sites": [["La", "2e", 0.1401, 0.25, 0.139], ["La", "4f", 0.3185, 0.018, 0.7148], ["Ir", "2e", 0.6181, 0.25, 0.0122], ["In", "2e", 0.7972, 0.25, 0.6856]], "relaxed_in": "r²SCAN", "starting_structure": "a calculated one from the Open Quantum Materials Database"}, "ground_state": {"method": "r²SCAN", "program": "our DFT code", "energy_above_hull_meV_per_atom": 24, "magnetic_order": "none"}, "notes_on_the_results": {"notes": ["The remaining notes are on the crystal's structure and ground state.", "Another structure of this formula, one from OQMD in space group Cmmm, lies 14 meV per atom below the crystal."]}, "run_times": {"this_property": ["Our DFT code, r²SCAN single point with Bader charges (10 atoms, 280 k-points): 17 s on 16 vCPUs (Intel Xeon)."]}}